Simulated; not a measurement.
{"formula": "YNiSi3", "space_group": "Cmmm", "property": "relaxed structure and ground state", "method": {"name": "optB86b-vdW", "program": "VASP 6.6.1", "in_general": "The crystal is relaxed with density functional theory in VASP, a plane-wave PAW code, using optB86b-vdW, a nonlocal van der Waals functional, with spin. DFT starts from a learned potential's guess (PET-MAD or PET-OMat) where that lies near the starting structure, and from the starting structure too where the guess goes far. A few collinear magnetic orders are tried wherever a moment survives, and the relaxation keeps the starting symmetry unless such an order lowers it. All this is at 0 K, for perfectly ordered crystals, without zero-point energy, spin–orbit coupling or a Hubbard U. VASP gives the energies, forces and stresses, and our own optimiser moves the atoms and the cell, with the stress corrected for the finite cutoff."}, "values": {"volume_Å3_per_atom": 16.23, "density_g_per_cm3": 4.74, "formation_energy_eV_per_atom": -0.718, "band_gap_eV": 0.0, "magnetic_order": "none"}, "structure": {"cell": {"a": 3.927, "b": 20.961, "c": 3.944}, "sites": [["Y", "4i", 0, 0.1692, 0], ["Ni", "4j", 0, 0.3898, 0.5], ["Si", "4i", 0, 0.4438, 0], ["Si", "4j", 0, 0.0562, 0.5], ["Si", "4j", 0, 0.2822, 0.5]], "relaxed_in": "optB86b-vdW", "starting_structure": "a calculated one from the Materials Project", "before_relaxation": {"space_group": "Cmmm", "cell": {"a": 3.916, "b": 20.938, "c": 3.96}, "sites": [["Y", "4i", 0, 0.1688, 0], ["Ni", "4j", 0, 0.3902, 0.5], ["Si", "4i", 0, 0.4438, 0], ["Si", "4j", 0, 0.0562, 0.5], ["Si", "4j", 0, 0.2825, 0.5]]}}, "notes_on_the_results": {"notes": ["Relaxed YNiSi₃: space group Cmmm, 10 atoms in the primitive cell, 16.23 Å³ per atom, 4.74 g/cm³", "Neighbours: Y has 10 Si (4 at 2.96 and 6 at 3.08 Å) and 4 Ni at 3.05 Å. Ni has 5 Si (1 at 2.26 and 4 at 2.27 Å) and 4 Y at 3.05 Å. Si1 has 2 Ni at 2.27 Å, 1 Si at 2.36 Å and 2 Y at 3.08 Å [4 more Si at 2.78 Å]. Si2 has 2 Ni at 2.27 Å, 1 Si at 2.36 Å and 2 Y at 3.08 Å [4 more Si at 2.78 Å]. Si3 has 1 Ni at 2.26 Å, 2 Si at 2.38 Å and 6 Y (4 at 2.96 and 2 at 3.08 Å). The shortest Y–Y distance is 3.92 Å and Ni–Ni 3.93 Å.", "Formation energy: −0.718 eV per atom, from hcp Y (space group P6_3/mmc), ferromagnetic fcc Ni (space group Fm-3m) and Si (space group Fd-3m).", "Magnetism: no moments. No lower state came from starting with parallel spins.", "Band gap (optB86b-vdW): none, so it is a metal. The density of states at the Fermi level, averaged over about 0.1 eV, is 0.23 per eV per atom."]}, "run_times": {"this_calculation": ["VASP, optB86b-vdW single point, 5 runs (10 atoms): from 77 s (30 k-points, spin-polarised, light settings) to 3.7 min (160 k-points, spin-polarised, light settings) on 16 vCPUs, summing to 11 min.", "The learned potential PET-OMat, finite-difference Hessian to precondition DFT's relaxation, 2 runs (10 atoms): 10 to 12 s each on 4 vCPUs (AMD EPYC).", "VASP, optB86b-vdW relaxation, 2 runs (10 atoms): 6.4 min (160 k-points, 5 steps) and 11 min (280 k-points, 6 steps) on 16 vCPUs (AMD EPYC).", "VASP, optB86b-vdW single point with band energies (10 atoms, 280 k-points, bands at 150 k-points): 4.2 min on 16 vCPUs (Intel Xeon).", "Together these used 8.9 vCPU-hours."]}}